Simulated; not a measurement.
{"formula": "Sr2Ru2BP2", "space_group": "C2/m", "property": "Bader charges", "method": {"name": "r²SCAN, with Bader's analysis of the density", "program": "our DFT code", "known_error": "In our tests on over 100 crystals, our DFT code's and VASP's mean charges of an element differed by 0.01 e in the median, and by about 0.3 e at most, in perchlorates, where our DFT code's match a calculation with all the electrons."}, "notes": ["A Bader charge is not an oxidation state: in a salt it's usually smaller, and in an alloy it also counts how the atoms share the space.", "Our own script averages the atoms' charges, and gives any maximum of the density on a bond between two like atoms of a non-metal or metalloid to those atoms.", "Electrons between the atoms, as in an electride, count as an atom's unless the density has a maximum there."], "values": {"mean_charges_e": {"Sr": 1.41, "Ru": -0.4, "B": -0.28, "P": -0.86}, "mean_basin_volumes_Å3": {"Sr": 18.6, "Ru": 19.7, "B": 13.1, "P": 23.6}}, "structure": {"cell": {"a": 11.311, "b": 4.073, "c": 7.237, "beta": 124.82}, "sites": [["Sr", "4i", 0.437, 0, 0.6771], ["Ru", "4i", 0.1949, 0, 0.0756], ["B", "2a", 0, 0, 0], ["P", "4i", 0.1967, 0, 0.7542]], "relaxed_in": "r²SCAN", "starting_structure": "a calculated one from the Alexandria database"}, "ground_state": {"method": "r²SCAN", "program": "our DFT code", "energy_above_hull_meV_per_atom": 52, "magnetic_order": "none"}, "run_times": {"this_property": ["Our DFT code, r²SCAN single point with Bader charges (7 atoms, 672 k-points): 11 s on 16 vCPUs (AMD EPYC)."]}}